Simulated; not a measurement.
{"material": "Fd-3m La₂Hf₂O₇(110) on Fm-3m Pd(110)", "what": "A dielectric film's permittivity, and the inverse capacitance of its ideal interface, calculated in r²SCAN+rVV10", "check_against_measurements": "The interface capacitance from this method failed its check against measurements, so it is only an ideal, abrupt interface's and shouldn't be taken for a real device's. On six measured capacitors it did worse than guessing, being about 60 m²/F too low for two of amorphous Al₂O₃, for which sapphire stood in, and from 7 too low to 9 too high for the others. The permittivities were far better than guessing, but also missed the bars that were set beforehand: the static one through a few crystals with soft modes, and the electronic one narrowly.", "cell": {"method": "Both lattices are from r²SCAN+rVV10 in VASP, and the electrode is strained to fit the film. This is the pair's smallest fit, whose faces needn't be those that would grow. The learned potential PET-MAD, with D3's dispersion, relaxed 32 placings and chose the endings and how the two lie. r²SCAN+rVV10 in our DFT code then relaxed the stack to 0.01 eV/Å, within any symmetry that it nearly had, and with the electrode's last 3 Å held where that potential left it. The DFT runs have no spin. It wasn't searched for unstable modes, and nothing tests whether the two would react.", "film": {"bulk_lattice_lengths_A": [10.736, 10.736, 10.736], "atoms": 132, "thickness_between_outer_atoms_A": 23.0, "plane_at_the_interface_before_relaxing": "1 La and 1 Hf and 2 O"}, "electrode": {"bulk_lattice_lengths_A": [3.897, 3.897, 3.897], "atoms": 56, "thickness_between_outer_atoms_A": 8.5, "plane_at_the_interface_before_relaxing": "8 Pd", "strain_in_the_plane": "−2.6% and −2.6%"}, "shortest_distance_across": "2.03 Å, from the electrode's Pd to the film's O"}, "definitions": "The permittivity is along the film's normal. For a film of thickness t, 1/C per area is t/(ε ε₀) plus this one interface's inverse capacitance, and a capacitor's other interface adds its own. t counts from where the film would begin if all its atoms had the density of its middle, and each Å by which that plane is moved into the film adds 11.29/ε m²/F. A negative value only means that the film acts thinner than t. The added oxide thickness is the same quantity in Å of SiO₂. The electrode's imperfect screening is included. A small part of that, the Fermi level's rise within its bands, was worked out from its levels outside the program. Here t counts from 1.85 Å above the electrode's highest atom. Our DFT code's own output counts t from the input's dielectric_boundary, midway between the two sides, and lacks that small part, so it prints another value.", "with_relaxed_ions": {"method": "r²SCAN+rVV10, on 4×3 k-points with 0.15 eV of Gaussian smearing. A charged sheet over the film draws in 3×10¹² electrons per cm², and the values come from a straight line through the potential's change in the film. The ions relax in its field, at 0 K, with the film free along its normal and in shear but clamped in its plane. Constant forces cancel those that the first relaxation left.", "program": "Our DFT code (PAW, 500 eV)", "known_error": "The permittivity was a median of 4% from measurements at room temperature, on 39 crystals, but four of the five measured above 30 came out 18 to 110% too high. The inverse capacitance failed its check, and in trials on about 40 stacks a thicker film, a tighter relaxation or an electrode's finer k-mesh moved it by up to 0.8 m²/F, but for one that then fell into another structure.", "errors_from_the_lines_bend_and_any_leak_alone": {"permittivity": 0.2, "inverse_capacitance_m2_per_F": 0.05}, "static_permittivity": 25.0, "inverse_interface_capacitance_m2_per_F": 3.1, "added_oxide_thickness_A": 1.1}, "with_frozen_ions": {"method": "r²SCAN+rVV10, on 4×3 k-points with 0.15 eV of Gaussian smearing. A charged sheet over the film draws in 3×10¹² electrons per cm², and the values come from a straight line through the potential's change in the film. The ions are frozen.", "program": "Our DFT code (PAW, 500 eV)", "known_error": "The permittivity was 5% too high on average, against 36 measured crystals. This inverse capacitance wasn't compared with measurements. A k-mesh twice as fine moved it by up to 0.3 m²/F on ten electrodes. VASP repeated it within 0.5 on five of the six stacks that had a value in both codes.", "errors_from_the_lines_bend_and_any_leak_alone": {"permittivity": 0.01, "inverse_capacitance_m2_per_F": 0.1}, "electronic_permittivity": 4.33, "inverse_interface_capacitance_m2_per_F": 4.0, "added_oxide_thickness_A": 1.4}, "bulk_crystal": {"method": "The dielectric response of the film's bulk crystal in r²SCAN+rVV10, along the film's normal, at 0 K and in a fixed cell", "program": "our DFT code", "known_error": "Against measurements, the electronic value was 5% too high on average (41 crystals). The static one was a median of 5% off (43), but up to 60% too high where a mode is soft, and over three times too high in rutile.", "pressure_at_this_lattice_GPa": 0.4, "static_permittivity": 24.9, "electronic_permittivity": 4.33}, "structure": {"about": "As relaxed above. The first 132 atoms are the film's.", "cell_in_the_plane_A": [[7.592, 0.0], [0.0, 10.736]], "symbols": "O O La Hf O O La La Hf Hf O O O O O O O O O O La La Hf Hf O O O O La La Hf Hf O O O O O O O O O O La La Hf Hf O O O O La La Hf Hf O O O O O O O O O O La La Hf Hf O O O O La La Hf Hf O O O O O O O O O O La La Hf Hf O O O O La La Hf Hf O O O O O O O O O O La La Hf Hf O O O O La La Hf Hf O O O O O O O O La Hf O O Pd Pd Pd Pd Pd Pd Pd Pd Pd Pd Pd Pd Pd Pd Pd Pd Pd Pd Pd Pd Pd Pd Pd Pd Pd Pd Pd Pd Pd Pd Pd Pd Pd Pd Pd Pd Pd Pd Pd Pd Pd Pd Pd Pd Pd Pd Pd Pd Pd Pd Pd Pd Pd Pd Pd Pd", "positions_A": "2.11 2.75 39.34; 5.49 2.75 39.34; 7.59 4.20 39.14; 3.80 3.87 39.00; 5.28 5.38 38.80; 2.32 5.38 38.80; 5.71 1.37 37.36; 1.88 1.37 37.36; 5.61 6.54 37.18; 1.98 6.54 37.18; 7.59 2.93 37.30; 3.80 0.14 37.29; 3.80 7.46 37.25; 0.00 6.10 37.53; 3.80 3.21 37.18; 0.00 10.57 37.29; 5.40 5.31 35.68; 6.06 8.07 35.86; 1.53 8.07 35.86; 2.20 5.31 35.68; 3.80 9.37 35.61; 7.59 3.87 35.23; 3.80 3.95 35.24; 7.59 9.48 35.56; 2.24 2.67 34.99; 1.58 10.70 35.00; 6.02 10.70 35.00; 5.36 2.67 34.99; 1.87 6.79 33.47; 5.72 6.79 33.47; 1.90 1.28 33.46; 5.69 1.28 33.46; 3.80 8.08 33.56; 7.59 5.39 33.46; 7.59 2.18 33.46; 3.80 0.50 33.42; 7.59 8.55 33.53; 3.80 4.91 33.46; 1.56 10.72 31.89; 2.24 2.68 31.91; 5.36 2.68 31.91; 6.03 10.72 31.89; 7.59 4.06 31.54; 3.80 9.41 31.63; 0.00 9.37 31.61; 3.80 4.01 31.56; 6.04 8.03 31.27; 5.36 5.36 31.23; 2.24 5.36 31.23; 1.56 8.03 31.27; 5.70 1.33 29.68; 1.90 1.33 29.68; 5.69 6.70 29.68; 1.90 6.70 29.68; 7.59 2.68 29.67; 3.80 10.73 29.70; 3.80 7.57 29.69; 0.00 5.85 29.67; 3.80 3.16 29.67; 0.00 10.23 29.69; 5.35 5.37 28.12; 6.03 8.05 28.12; 1.56 8.05 28.12; 2.24 5.37 28.12; 3.80 9.38 27.81; 0.00 4.01 27.75; 3.80 4.02 27.76; 0.00 9.39 27.79; 2.23 2.68 27.43; 1.56 10.74 27.44; 6.04 10.74 27.44; 5.36 2.68 27.43; 1.90 6.70 25.88; 5.69 6.70 25.88; 1.89 1.33 25.88; 5.70 1.33 25.88; 3.80 8.05 25.90; 0.00 5.36 25.86; 0.00 2.20 25.87; 3.80 0.48 25.88; 0.00 8.53 25.88; 3.80 4.87 25.87; 1.56 0.00 24.32; 2.24 2.66 24.30; 5.35 2.66 24.30; 6.04 0.00 24.32; 0.00 4.04 23.93; 3.80 9.42 24.02; 0.00 9.38 23.98; 3.80 4.00 23.95; 6.03 8.05 23.65; 5.36 5.35 23.67; 2.24 5.35 23.67; 1.57 8.05 23.65; 5.68 1.39 22.10; 1.92 1.39 22.10; 5.70 6.66 22.11; 1.89 6.66 22.11; 7.59 2.70 22.03; 3.80 0.01 22.10; 3.80 7.55 22.09; 0.00 5.87 22.15; 3.80 3.16 22.04; 0.00 10.27 22.07; 5.37 5.32 20.58; 6.04 8.02 20.55; 1.55 8.02 20.55; 2.23 5.32 20.58; 3.80 9.24 20.31; 0.00 3.98 19.98; 3.80 4.08 20.04; 0.00 9.31 20.24; 2.25 2.69 19.72; 1.61 10.69 19.85; 5.98 10.69 19.85; 5.34 2.69 19.72; 1.93 6.67 18.27; 5.66 6.67 18.27; 1.82 1.21 18.37; 5.77 1.21 18.37; 3.80 8.23 18.31; 0.00 5.48 18.32; 0.00 2.10 18.28; 3.80 0.77 18.02; 7.59 8.63 18.31; 3.80 5.15 18.31; 1.47 0.00 16.74; 6.12 0.00 16.74; 3.80 9.59 16.42; 0.00 9.25 16.42; 5.89 8.03 16.32; 1.70 8.03 16.32; 5.69 0.10 6.00; 0.00 1.44 7.35; 5.69 0.10 8.80; 0.00 1.44 10.23; 5.68 0.12 11.71; 0.00 1.50 13.06; 5.79 0.14 14.54; 1.90 0.10 6.00; 3.80 1.44 7.35; 1.90 0.10 8.80; 3.80 1.44 10.24; 1.91 0.12 11.71; 3.80 1.46 13.17; 1.80 0.14 14.54; 5.69 2.78 6.00; 0.00 4.13 7.35; 5.69 2.79 8.80; 0.00 4.13 10.21; 5.68 2.80 11.63; 0.00 4.13 13.07; 5.71 2.80 14.47; 1.90 2.78 6.00; 3.80 4.13 7.35; 1.90 2.79 8.80; 3.80 4.13 10.21; 1.91 2.80 11.63; 3.80 4.12 13.09; 1.89 2.80 14.47; 5.69 5.47 6.00; 0.00 6.81 7.35; 5.69 5.47 8.80; 0.00 6.82 10.20; 5.69 5.46 11.61; 0.00 6.76 12.99; 5.69 5.46 14.43; 1.90 5.47 6.00; 3.80 6.81 7.35; 1.90 5.47 8.80; 3.80 6.82 10.20; 1.91 5.46 11.61; 3.80 6.78 13.04; 1.90 5.46 14.43; 5.69 8.15 6.00; 0.00 9.49 7.35; 5.69 8.15 8.80; 0.00 9.51 10.23; 5.68 8.16 11.65; 0.00 9.52 13.03; 5.72 8.11 14.30; 1.90 8.15 6.00; 3.80 9.49 7.35; 1.90 8.15 8.80; 3.80 9.51 10.23; 1.91 8.16 11.65; 3.80 9.54 13.10; 1.87 8.11 14.30"}, "run_times": ["structure search with the learned potential PET-MAD and D3 (188 atoms): 359 s on 16 vCPUs (Intel Xeon).", "r²SCAN+rVV10 relaxation of the stack in our DFT code, with no result: 340 s on 16 vCPUs (AMD EPYC).", "r²SCAN+rVV10 relaxation of the stack in our DFT code (188 atoms): 794 s on 32 vCPUs (AMD EPYC).", "r²SCAN+rVV10 gating of the stack with frozen ions in our DFT code (188 atoms): 1,286 s on 32 vCPUs (AMD EPYC).", "r²SCAN+rVV10 gating of the stack with relaxed ions in our DFT code (188 atoms): 6,716 s on 60 vCPUs (Intel Xeon).", "r²SCAN+rVV10 dielectric response of the bulk crystal in our DFT code (22 atoms): 177 s on 16 vCPUs (AMD EPYC)."]}